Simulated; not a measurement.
{"formula": "TiCrNi14", "space_group": "P4/mmm", "property": "orbital make-up of the electronic states", "method": {"name": "r²SCAN, with Löwdin's projections of the states", "program": "our DFT code", "known_error": "In our tests on 61 crystals, our DFT code and VASP agreed within 0.05 eV on a centre and 1 point on a share nine times in ten, but another choice of orbitals often changes a share by 10 to 60% of itself, and typically moves a centre by 0.1 eV, or by 0.3 for an early metal's d and 0.7 for a metal's p."}, "notes": ["Our DFT code projects the states on free atoms' orbitals, made orthogonal by Löwdin's method, and our own script averages over energy, so counts and shares are approximate.", "A shell's centre is the mean energy of the middle 80% of its filled states, over all its element's atoms, and its marks are the means around their 10% and 90% points. Its count includes its share of the bonds, so a formally empty shell has one too.", "Energies are from the Fermi level, and states are counted down to −12 eV, or −17 for Ti 3d and Cr 3d. A shell may have gaps between its marks, so its centre is a mean and needn't be a level. Weight in a distant band can pull a mark far out, and the centre too.", "Densities of states are of both spins, and are converged to about 5%, except beside narrow peaks and in dips. Those at the Fermi level are averaged over about 0.1 eV, so beside a steep edge they take in its tail.", "The rest of the states lies in shells that aren't named, such as most elements' outer s, or in no orbital, as between the atoms. Most metals' empty p shells aren't projected on, so their neighbours' counts and shares take in part of that weight.", "The remaining notes are on the crystal's structure and ground state.", "r²SCAN puts the magnetic metals Cr, Fe and Co too low in energy beside many of their compounds, so one that has been made can seem unstable, most of all where that element is among its competing phases.", "r²SCAN can give a metal moments that are too large, or that the real one lacks, and can choose the wrong order."], "caution": "The crystal's structure or ground state is in some doubt; see the notes after the results.", "structure": {"cell": {"a": 4.972, "c": 7.043}, "sites": [["Ti", "1a", 0, 0, 0], ["Cr", "1c", 0.5, 0.5, 0], ["Ni", "1b", 0, 0, 0.5], ["Ni", "1d", 0.5, 0.5, 0.5], ["Ni", "2e", 0, 0.5, 0.5], ["Ni", "2f", 0, 0.5, 0], ["Ni", "8r", 0.2508, 0.2508, 0.2553]], "relaxed_in": "r²SCAN", "starting_structure": "a calculated one from the Alexandria database"}, "values": {"filled_shells": {"Ti 3d": {"electrons_per_atom": 3.0, "centre_eV": -2.9, "lower_mark_eV": -4.9, "upper_mark_eV": -0.8}, "Cr 3d": {"electrons_per_atom": 5.1, "centre_eV": -2.6, "lower_mark_eV": -4.7, "upper_mark_eV": -0.5}, "Ni 3d": {"electrons_per_atom": 8.8, "centre_eV": -2.28, "lower_mark_eV": -4.2, "upper_mark_eV": -0.7}}, "states_at_the_fermi_level_per_eV_per_atom": 1.17, "mean_states_per_eV_per_atom_in_ranges_from_the_fermi_level": {"−1.5 to 0 eV": 1.67, "−0.3 to 0 eV": 1.03, "0 to 0.3 eV": 1.11, "0 to 1.5 eV": 0.77}, "shares_at_the_fermi_level_percent": {"Ni 3d": 87, "Cr 3d": 6, "Ti 3d": 2, "the rest": 5}, "states_at_the_fermi_level_per_eV_per_atom_of_its_element": {"Ti 3d": 0.36, "Cr 3d": 1.09, "Ni 3d": 1.17}}, "ground_state": {"method": "r²SCAN", "program": "our DFT code", "energy_above_hull_meV_per_atom": 37, "magnetic_order": "ferrimagnetic", "kind_of_order_is_decided_in_this_method": false}, "notes_on_the_results": {"notes": ["Within 1.5 eV of the Fermi level the density of states, per eV and atom and averaged over about 0.1 eV, is highest (2.53) at the lower end of that range. Within 1.5 eV of the Fermi level it is lowest (0.44) at +0.55 eV.", "The remaining notes are on the crystal's structure and ground state.", "The magnetic order is undecided, since the lowest states are too close to rank with confidence."]}, "run_times": {"this_property": ["Our DFT code, r²SCAN single point with density of states (16 atoms, 245 k-points, 1,690-point k-mesh for the density of states, spin-polarised): 75 s on 16 vCPUs (AMD EPYC)."]}}